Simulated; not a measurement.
{"formula": "TiV7O12", "space_group": "P1", "property": "relaxed structure and formation energy", "method": {"name": "r²SCAN", "program": "dft", "known_error": "On oxides and halides in our tests, it missed measured formation enthalpies by 0.07 eV per atom and volumes by 1% on average. Its competing phases and elements may have used any of our builds. Put on one zero, their energies agreed within 0.13 meV per atom in nine of ten, but about one magnetic run in fifty ended in another state."}, "notes": ["A learned potential took the relaxation's first steps, and DFT finished it. No distortion of lower symmetry was looked for, except any that an order of spins or orbitals brings, so the crystal may be unstable against one.", "The hull is built from a list of measured and predicted phases of these elements, in the same method. Most of those were relaxed by a learned potential and then loosely by DFT, which in a few left the potential's cell as it was.", "In our tests the cohesive energies of 22 transition metals missed by 0.4 eV per atom on average, and a compound carries its elements' errors in proportion.", "A label such as V1 counts that element's sites, in the structure's order.", "The formation energy is relative to ω-Ti (lower in r²SCAN than its usual form), bcc V and O₂ molecules.", "Our list of phases has no other structure of this formula, so none was compared.", "r²SCAN can choose the wrong magnetic order, or give one to a crystal that really has none."], "caution": "Some of these results are doubtful; see the notes after them.", "values": {"formation_energy_eV_per_atom": -2.743, "energy_above_hull_meV_per_atom": 0, "cohesive_energy_eV_per_atom": 6.32, "band_gap_eV": 0.09, "density_g_per_cm3": 4.94, "volume_Å3_per_atom": 10.02, "magnetic_order": "antiferromagnetic", "kind_of_order_is_decided_in_this_method": true, "net_moment_μB_per_formula_unit": 0.0, "dimensions_of_bonding": 3, "is_polar": true, "nearest_neighbours_Å": {"Ti–O": 1.9, "V–O": 1.94}, "neighbours": {"Ti": "6 O at 1.90 to 2.07 Å [TiO₆ octahedron, angles 79 to 100°]", "V1, V2, V3, V4, V5, V6 and V7": "6 O at 1.94 to 2.09 Å [VO₆ octahedron, angles 80 to 100°]", "O1, O5, O6, O7, O9 and O10": "4 V at 1.94 to 2.08 Å", "O2, O3 and O8": "1 Ti at 1.90 to 1.92 Å and 3 V at 2.00 to 2.09 Å", "O4, O11 and O12": "3 V at 1.95 to 2.09 Å and 1 Ti at 2.07 Å"}, "shortest_distances_of_other_pairs_Å": {"V–V": 2.66, "Ti–V": 2.77}, "lowest_mixture_of_other_formulas": [{"formula": "V2O3", "space_group": "C2/c", "share_of_atoms": 0.5, "formation_energy_eV_per_atom": -2.653, "structure_is_from": "the Materials Project"}, {"formula": "TiV3O6", "space_group": "R3", "share_of_atoms": 0.5, "formation_energy_eV_per_atom": -2.826, "structure_is_from": "our own calculations"}], "energy_above_that_mixture_meV_per_atom": -3}, "structure": {"cell": {"a": 4.962, "b": 5.496, "c": 7.413, "alpha": 97.65, "beta": 90.24, "gamma": 90}, "sites": [["Ti", "1a", -0.0033, 0.0019, -0.0048], ["V", "1a", -0.005, 0.4035, 0.3008], ["V", "1a", 0.4936, 0.5201, 0.4914], ["V", "1a", 0.4944, 0.8976, 0.7941], ["V", "1a", 0.4971, 0.5086, 0.9915], ["V", "1a", 0.502, 0.9005, 0.3031], ["V", "1a", 0.9914, 0.0203, 0.4903], ["V", "1a", 0.9952, 0.3942, 0.7959], ["O", "1a", 0.1505, 0.3634, 0.5518], ["O", "1a", 0.1503, 0.052, 0.2345], ["O", "1a", 0.1799, 0.7054, 0.8986], ["O", "1a", 0.3093, 0.1965, 0.8973], ["O", "1a", 0.336, 0.8631, 0.5517], ["O", "1a", 0.3394, 0.5547, 0.2356], ["O", "1a", 0.6472, 0.5515, 0.7397], ["O", "1a", 0.6608, 0.8622, 0.0465], ["O", "1a", 0.6773, 0.2136, 0.3949], ["O", "1a", 0.8125, 0.7097, 0.3944], ["O", "1a", 0.8449, 0.0486, 0.7411], ["O", "1a", 0.8423, 0.3547, 0.0449]], "relaxed_in": "r²SCAN", "before_relaxation": {"source": "a guess, made by putting other elements into another crystal's structure, and relaxing or resizing it with learned potentials", "space_group": "P1", "cell": {"a": 5.049, "b": 5.447, "c": 7.431, "alpha": 96.08, "beta": 90.06, "gamma": 90.06}, "sites": [["Ti", "1a", 0, 0, 0], ["V", "1a", 0.0047, 0.404, 0.2929], ["V", "1a", 0.4936, 0.5174, 0.4944], ["V", "1a", 0.4962, 0.9018, 0.7922], ["V", "1a", 0.4985, 0.5086, 0.9923], ["V", "1a", 0.5088, 0.9057, 0.299], ["V", "1a", 0.9875, 0.011, 0.4932], ["V", "1a", 0.9918, 0.3949, 0.7903], ["O", "1a", 0.1459, 0.362, 0.5505], ["O", "1a", 0.1491, 0.0453, 0.2345], ["O", "1a", 0.1841, 0.7125, 0.8973], ["O", "1a", 0.3019, 0.2044, 0.8941], ["O", "1a", 0.3358, 0.8684, 0.5432], ["O", "1a", 0.3461, 0.552, 0.2402], ["O", "1a", 0.6445, 0.5473, 0.7404], ["O", "1a", 0.6628, 0.8605, 0.0478], ["O", "1a", 0.6883, 0.2169, 0.3932], ["O", "1a", 0.8088, 0.7084, 0.4011], ["O", "1a", 0.8372, 0.047, 0.742], ["O", "1a", 0.8507, 0.3559, 0.0484]]}}, "notes_on_the_results": {"notes": ["Through its 6 O, Ti shares a face with 1 V, edges with 3 V, and corners with 9 V. Through its 6 O, each V shares faces with 0 to 1 Ti and 0 to 1 V, edges with 0 to 2 Ti and 1 to 3 V, and corners with 0 to 4 Ti and 5 to 9 V (V–O–V 120 to 134°).", "The relaxed crystal is itself among the listed phases, one built by analogy with a form of Cr₇TiO₁₂.", "Whether the band gap is direct is left open, since the calculated cell, of 40 atoms, is nearly 4 copies of a smaller one, whose bands it folds together.", "Without a U, the gap in r²SCAN of a compound with moments on an open d shell can be several times too narrow."]}, "run_times": {"relaxation_and_ground_state": ["The learned potential PET-OMat, first guess at the structure, which DFT may not use (20 atoms): 14 s on 4 vCPUs (AMD EPYC).", "r²SCAN single point, 59 runs: from 12 s (20 atoms, 144 k-points, light settings) to 2.2 min (40 atoms, 240 k-points, spin-polarised) on 16 vCPUs, summing to 45 min.", "r²SCAN relaxation, 6 runs (spin-polarised): from 52 s (40 atoms, 54 k-points, 7 steps) to 5.5 min (40 atoms, 108 k-points, 9 steps) on 16 vCPUs (AMD EPYC), summing to 15 min.", "r²SCAN single point with band energies, 2 runs (40 atoms, 240 k-points, spin-polarised): 2.4 min (bands at 14 k-points) and 5.3 min (bands at 292 k-points) on 16 vCPUs (AMD EPYC).", "Together these used 18 vCPU-hours."]}}